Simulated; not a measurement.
{"formula": "La3O3S", "space_group": "R-3", "property": "elastic stiffness", "method": {"name": "r²SCAN, from the stresses under strains of about 1% with the atoms relaxed, at 0 K", "program": "dft", "known_error": "In our tests of r²SCAN on semiconductors and insulators without moments, the bulk modulus was typically 6% from the measured one (167 crystals), and the shear modulus 4%, mostly too high (57)."}, "notes": ["The constants are the independent ones, in Voigt's notation, with x along a and y in the plane of a and b.", "The first three moduli are a polycrystal's, as Hill's means of Reuss's and Voigt's bounds, and they give the sound speeds and the Debye temperature. The hydrostatic bulk modulus is a single crystal's, in the limit of zero pressure. The minimum conductivity is Cahill's estimate of what vibrations alone would carry in the same solid fully disordered, at high temperature, and isn't the crystal's.", "An elastically stable crystal can still have unstable vibrations."], "caution": "The crystal's structure or ground state is in some doubt; see the notes after the results.", "values": {"bulk_modulus_GPa": 89.7, "shear_modulus_GPa": 45.2, "young_modulus_GPa": 116, "poisson_ratio": 0.28, "elastically_stable": true, "elastic_constants_GPa": {"C11": 154, "C12": 72.6, "C13": 56.6, "C33": 133, "C44": 50.9, "C14": 0.1, "C15": 1.8}, "density_g_per_cm3": 5.58, "hydrostatic_bulk_modulus_GPa": 89.2, "bulk_modulus_bounds_GPa": [89.2, 90.3], "shear_modulus_bounds_GPa": [44.9, 45.5], "universal_anisotropy_index": 0.08, "bulk_over_shear_modulus": 1.99, "young_moduli_along_x_y_z_GPa": [112, 112, 105], "linear_compressibilities_along_x_y_z_per_TPa": [3.22, 3.22, 4.79], "longitudinal_sound_speed_km_per_s": 5.18, "transverse_sound_speed_km_per_s": 2.84, "mean_sound_speed_km_per_s": 3.17, "debye_temperature_K": 342, "minimum_lattice_thermal_conductivity_W_per_m_K": 0.79}, "structure": {"cell": {"a": 7.016, "c": 20.788}, "sites": [["La", "18f", 0.0003, 0.3334, 0.26], ["O", "18f", 0.0007, 0.6684, 0.6235], ["S", "6c", 0, 0, 0.1667]], "relaxed_in": "r²SCAN", "starting_structure": "a calculated one from the Alexandria database"}, "ground_state": {"method": "r²SCAN", "program": "dft", "energy_above_hull_meV_per_atom": 20, "magnetic_order": "none"}, "notes_on_the_results": {"notes": ["The remaining notes are on the crystal's structure and ground state.", "In r²SCAN, a gap as narrow as this crystal's is often half the real one, or less."]}, "run_times": {"this_property": ["r²SCAN relaxation in a fixed cell for the elastic constants, 4 runs (14 atoms, 10×10×10 k-mesh): from 4.7 min to 7.8 min (both of those: 5 steps) on 16 vCPUs (AMD EPYC), summing to 25 min."]}}